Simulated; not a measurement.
{"material": "Pnma Co₂Si(100) on C2/c Y₂SiO₅(20-1)", "family": "metals on semiconductors and insulators", "design": {"substrate": "Y2SiO5", "film": "Co2Si", "fit": 1}, "method": "One abrupt interface between two stoichiometric slabs in vacuum, at 0 K, with the film strained to the substrate. Indices are on the axes of each space group's standard setting. Each crystal was relaxed beforehand in r²SCAN+rVV10 in VASP. The learned potential PET-MAD ranked its faces and endings, and with D3 chose the arrangement, and but for magnetic metals and some other magnets set the film's thinning and inner displacements and each slab's far face, which DFT holds as they are. r²SCAN+rVV10 in our DFT code (PAW, 480 eV, dipole correction) relaxed up to 6 Å on each side of the interface, and the same atoms of each slab alone, for up to three pairs of endings. The values are those of the pair with the highest work of separation less the cost of its two cuts, which is the potential's less what the bare slabs gain in DFT. Band edges are those of the unstrained bulk crystals in HSE06, plus any spin–orbit shift from r²SCAN in VASP, lined up by the atoms' potentials in each slab's middle, and followed to the interface along any field there.", "check_against_measurements": {"summary": "The barriers were compared with published measurements on 249 pairs, whatever face was measured and with a pair's two barriers related by its measured gap, and were 0.45 eV off for electrons and 0.53 for holes (root mean square), with the largest misses on wide gaps. Their differences between two substrates under one metal beat predicting none, though for electrons only narrowly without the gaps of over 5 eV, but those between two metals on one substrate didn't: they were 0.44 eV off against 0.38, though 70% of those measured at 0.2 eV or more had the right sign. The works were compared with those of 62 pairs, mostly from liquid drops on ceramics or glass and then raised by 28% (the median by which the solid metals' calculated surface energies exceed their liquids' measured surface tensions), and were 0.76 J/m² too high on average, most of all on nitrides, SiC and diamond, and their differences were worse than predicting none (1.04 against 0.54 J/m²). The dipole is unchecked. Where two metals' barriers were calculated to differ by 0.65 eV or more, the measured difference was typically a third of that, so a ranking of metals is the calculation's, and may not hold in real contacts. The 25 electron barriers that were calculated at 0.6 eV or less, with 1.5 eV or more for holes, were 0.5 eV too low on average. About a fifth of the library was added after this comparison: most of its magnets, ordered alloys and semimetals, every crystal of over 24 atoms, and those with Pr, Nd or a noble gas. Eleven electron barriers with those metals, seven of them Cr's, were then 0.77 eV off, or 0.43 without Cr on BN, which was 2.2 eV too low. Three more were stopped unfinished.", "properties": {"electron barrier": {"bar": "missed, with an error in a change of substrate of 0.63 eV, against a bar of 0.40 and 1.31 for predicting no change", "least_change_taken_as_resolved": "0.65 eV"}, "hole barrier": {"bar": "missed, with an error in a change of substrate of 0.80 eV, against a bar of 0.40 and 1.71 for predicting no change", "least_change_taken_as_resolved": "0.8 eV"}}, "failed": {"a barrier's change between two metals on one substrate": "an error of 0.44 eV, against a bar of 0.40 and 0.38 for predicting no change", "work of separation": "an error in a change of 1.04 J/m², against a bar of 0.45 and 0.54 for predicting no change"}}, "known_limit": "Against measurements of liquid metals on crystals with a gap, this method's works of separation did worse than predicting no change. They are those of ideal, clean faces, and can be many times the measured ones, above all on diamond, SiC and nitrides. Our DFT code often warns that a k-mesh, which is shifted off Γ, lacks the crystal's symmetry. For 107 bulk crystals with that warning, the HSE06 gaps were within 0.1 eV of VASP's. Its effect on the slabs is untested.", "warnings": ["Co₂Si is taken to have no magnetic order, and so has no spin here, whether or not r²SCAN would give it a moment.", "Only those faces of Y₂SiO₅ that have small cells were tried, so it may have one of lower energy.", "Nothing tests how far the two crystals would react in time, or whether this interface could be grown. Other faces, endings or oxygen contents can give very different values."], "caution": "Some of these results are doubtful; see the notes after them.", "substrate": {"formula": "Y2SiO5", "space_group": "C2/c", "lattice_lengths_A": [14.412, 6.704, 10.377], "face": "(20-1)", "cells_in_the_ending": 1, "outer_planes_before_relaxing": "O, YO at 1.0 Å, YSiO₂ at 1.5 Å, O at 1.6 Å", "on_the_relaxed_bare_face": "each element's outermost atom lies at a depth of 0.0 Å for O, 0.9 Å for Y and 1.1 Å for Si", "hse06_gap_eV": 6.56, "r2scan_rvv10_gap_without_spin_orbit_coupling_eV": 5.42, "spin_orbit_coupling_included": true, "bare_ionisation_energy_eV": 7.45, "bare_electron_affinity_eV": 0.89}, "film": {"formula": "Co2Si", "space_group": "Pnma", "lattice_lengths_A": [4.798, 3.659, 6.982], "face": "(100)", "cells_in_the_ending": 1, "outer_planes_before_relaxing": "Co, Co at 0.4 Å, CoSi at 1.1 Å, CoSi at 1.7 Å", "on_the_relaxed_bare_face": "each element's outermost atom lies at a depth of 0.0 Å for Co and 0.8 Å for Si", "note": "The lattice lengths are the unstrained crystal's, and the bare levels the strained film's.", "bare_work_function_eV": 4.12}, "fit": "5 cells of Co₂Si(100) on 2 of Y₂SiO₅(20-1), with [001] along [010], in 119.8 Å² and 342 atoms; the film is strained by −2.3% and −4.0% in the plane and +2.9% along its normal", "values": {"electron_barrier_eV": 2.48, "hole_barrier_eV": 4.08, "work_of_separation_J_per_m2": 1.67, "shortest_distance_across_A": 1.85, "interface_dipole_eV": 0.75}, "standard_errors": {}, "definitions": {"electron_barrier_eV": "The substrate's conduction edge less the Fermi level.", "hole_barrier_eV": "The Fermi level less the substrate's valence edge.", "work_of_separation_J_per_m2": "The energy to part the interface into two relaxed slabs, with the film still strained.", "shortest_distance_across_A": "The shortest distance between an atom of the substrate and one of the film.", "interface_dipole_eV": "How far joining raises the film's levels against the substrate's, from where a common vacuum level puts them."}, "search": ["the learned potential PET-MAD, with D3's dispersion, relaxed 48 placings of 3 pairs of endings, and has a work of separation of 1.76 J/m² for this one", "Y₂SiO₅ ends, before relaxing and in one cell of its face, in O, YO at 1.0 Å, YSiO₂ at 1.5 Å, O at 1.6 Å", "Co₂Si ends, before relaxing and in one cell of its face, in Co, Co at 0.4 Å, CoSi at 1.1 Å, CoSi at 1.7 Å"], "other_endings": ["in the same DFT with Co₂Si ending in Co, CoSi at 0.7 Å, CoSi at 1.3 Å, Co at 2.0 Å, which ranks 0.20 J/m² behind: electron barrier 2.55 eV, hole barrier 4.01 eV, dipole +0.99 eV and work of separation 1.37 J/m², with a bare work function of 4.43 eV for Co₂Si and Si–O nearest across (its joined cell's furthest atom, of O, moved 0.88 Å)", "in the same DFT with Co₂Si ending in CoSi, CoSi at 0.7 Å, Co at 1.4 Å, Co at 1.8 Å, which ranks 0.45 J/m² behind: electron barrier 2.48 eV, hole barrier 4.08 eV, dipole +1.32 eV and work of separation 1.23 J/m², with a bare work function of 4.69 eV for Co₂Si and Si–O nearest across (its joined cell's furthest atom, of Co, moved 0.87 Å)"], "bonding": "shortest distance across 1.85 Å (Co–O, the film's atom first); contacts within 1.17 times their covalent radii and 0.7 Å of both atoms' shortest: Co–O 9.2 per nm² at 1.85–2.11 Å, Co–Y 2.5 per nm² at 2.79–3.31 Å, Si–Y 3.3 per nm² at 2.90–3.50 Å", "structure": {"cell_A": [[6.704, 0.0, 0.0], [0.0, 17.875, 0.0], [0.0, 0.0, 48.0]], "symbols": "O O Y O Si Y O O O O Y Si O Y O O O O Y O Si Y O O O O Y Si O Y O O O O Y O Si Y O O O O Y Si O Y O O O O Y O Si Y O O O O Y Si O Y O O O O Y O Si Y O O O O Y Si O Y O O O O Y O Si Y O O O O Y Si O Y O O O O Y O Si Y O O O O Y Si O Y O O O O Y O Si Y O O O O Y Si O Y O O O O Y O Si Y O O O O Y Si O Y O O O O Y O Si Y O O O O Y Si O Y O O O O Y O Si Y O O O O Y Si O Y O O O O Y O Si Y O O O O Y Si O Y O O Co Si Si Co Co Co Co Si Si Co Co Co Co Si Si Co Co Co Co Si Si Co Co Co Co Si Si Co Co Co Co Si Si Co Co Co Co Si Si Co Co Co Co Si Si Co Co Co Co Si Si Co Co Co Co Si Si Co Co Co Co Si Si Co Co Co Co Si Si Co Co Co Co Si Si Co Co Co Co Si Si Co Co Co Co Si Si Co Co Co Co Si Si Co Co Co Co Si Si Co Co Co Co Si Si Co Co Co Co Si Si Co Co Co Co Si Si Co Co Co Co Si Si Co Co Co Co Si Si Co Co Co Co Si Si Co Co Co Co Si Si Co Co Co Co Si Si Co Co Co", "substrate_atoms": 192, "positions_from_the_learned_potential_A": [[3.13, 0.92, 7.41], [0.35, 5.81, 7.97], [4.96, 5.24, 8.35], [4.93, 7.51, 8.37], [2.76, 1.95, 8.57], [0.36, 7.99, 8.54], [2.53, 8.72, 8.79], [3.58, 3.39, 8.45], [3.18, 6.13, 9.38], [3.43, 1.19, 9.9], [5.62, 1.94, 9.43], [3.66, 7.71, 9.36], [1.22, 2.35, 9.04], [1.45, 4.76, 9.52], [5.94, 4.15, 9.9], [0.81, 6.86, 10.52], [4.19, 8.21, 10.81], [6.09, 1.83, 11.47], [1.71, 1.26, 11.61], [1.45, 3.86, 11.79], [0.59, 7.22, 12.07], [5.89, 4.04, 12.14], [3.84, 4.97, 12.24], [6.63, 8.68, 12.35], [3.36, 2.42, 12.69], [6.27, 6.15, 12.73], [4.2, 7.12, 12.81], [2.74, 3.92, 12.83], [1.94, 7.29, 13.02], [5.06, 0.92, 13.22], [0.65, 0.38, 13.42], [5.72, 2.97, 14.09], [2.37, 4.36, 14.34], [4.0, 6.96, 15.0], [1.71, 6.41, 15.21], [5.29, 0.04, 15.4], [6.09, 3.41, 15.6], [0.85, 0.22, 15.61], [2.91, 1.18, 15.7], [0.01, 4.91, 15.73], [6.7, 7.56, 16.23], [0.44, 2.36, 16.26], [2.5, 3.32, 16.35], [3.96, 0.13, 16.37], [4.77, 3.5, 16.56], [4.99, 6.06, 16.75], [2.7, 5.52, 16.96], [4.33, 8.11, 17.63], [4.33, 0.57, 17.88], [2.7, 3.16, 18.54], [4.99, 2.62, 18.75], [4.77, 5.18, 18.94], [3.96, 8.55, 19.14], [2.5, 5.36, 19.15], [0.44, 6.33, 19.24], [6.7, 1.12, 19.27], [0.01, 3.77, 19.77], [2.91, 7.5, 19.8], [0.85, 8.47, 19.89], [6.09, 5.27, 19.91], [5.29, 8.64, 20.1], [1.71, 2.27, 20.29], [4.0, 1.73, 20.5], [2.37, 4.32, 21.17], [5.72, 5.71, 21.41], [0.65, 8.31, 22.08], [5.06, 7.76, 22.29], [1.94, 1.39, 22.48], [2.74, 4.73, 22.67], [4.23, 1.54, 22.67], [6.27, 2.56, 22.71], [3.37, 6.23, 22.85], [3.25, 8.95, 23.14], [3.81, 3.68, 23.31], [5.84, 4.67, 23.36], [0.57, 1.47, 23.38], [1.4, 4.77, 23.61], [1.67, 7.42, 23.82], [6.08, 6.9, 24.04], [4.41, 0.49, 24.75], [0.79, 1.84, 24.94], [5.97, 4.57, 25.58], [1.51, 3.89, 25.76], [1.37, 6.25, 25.93], [3.75, 1.02, 26.12], [5.76, 6.72, 26.15], [3.63, 7.59, 25.79], [3.27, 2.58, 26.02], [3.56, 5.31, 27.1], [5.96, 8.97, 26.76], [0.48, 0.75, 26.97], [2.71, 6.66, 26.75], [4.94, 1.21, 27.25], [4.99, 3.49, 27.2], [0.5, 2.94, 27.44], [2.23, 7.62, 27.93], [6.48, 9.86, 7.41], [3.7, 14.74, 7.97], [1.61, 14.17, 8.35], [1.58, 16.45, 8.37], [6.11, 10.89, 8.57], [3.71, 16.93, 8.54], [5.88, 17.66, 8.79], [0.23, 12.32, 8.45], [6.53, 15.07, 9.38], [0.08, 10.12, 9.9], [2.27, 10.87, 9.43], [0.31, 16.64, 9.36], [4.58, 11.28, 9.04], [4.8, 13.7, 9.52], [2.59, 13.08, 9.9], [4.16, 15.8, 10.52], [0.84, 17.15, 10.81], [2.74, 10.77, 11.47], [5.07, 10.2, 11.61], [4.8, 12.8, 11.79], [3.94, 16.16, 12.07], [2.54, 12.97, 12.14], [0.49, 13.9, 12.24], [3.28, 17.62, 12.35], [0.01, 11.36, 12.69], [2.91, 15.09, 12.73], [0.85, 16.05, 12.81], [6.09, 12.86, 12.83], [5.29, 16.23, 13.02], [1.71, 9.86, 13.22], [4.0, 9.31, 13.42], [2.37, 11.91, 14.09], [5.72, 13.3, 14.34], [0.65, 15.89, 15.0], [5.06, 15.35, 15.21], [1.94, 8.98, 15.4], [2.74, 12.34, 15.6], [4.2, 9.15, 15.61], [6.27, 10.12, 15.7], [3.36, 13.85, 15.73], [3.34, 16.5, 16.23], [3.79, 11.29, 16.26], [5.86, 12.26, 16.35], [0.61, 9.07, 16.37], [1.41, 12.44, 16.56], [1.64, 15.0, 16.75], [6.06, 14.46, 16.96], [0.98, 17.05, 17.63], [0.98, 9.51, 17.88], [6.06, 12.1, 18.54], [1.64, 11.56, 18.75], [1.41, 14.12, 18.94], [0.61, 17.49, 19.14], [5.86, 14.3, 19.15], [3.79, 15.26, 19.24], [3.34, 10.05, 19.27], [3.36, 12.71, 19.77], [6.27, 16.44, 19.8], [4.2, 17.4, 19.89], [2.74, 14.21, 19.91], [1.94, 17.58, 20.1], [5.06, 11.21, 20.29], [0.65, 10.66, 20.5], [5.72, 13.26, 21.17], [2.37, 14.65, 21.41], [4.0, 17.24, 22.08], [1.71, 16.7, 22.29], [5.29, 10.33, 22.48], [6.09, 13.67, 22.67], [0.88, 10.48, 22.68], [2.92, 11.51, 22.8], [0.05, 15.15, 22.83], [6.62, 0.01, 23.11], [0.43, 12.61, 23.33], [2.46, 13.63, 23.41], [3.94, 10.4, 23.41], [4.75, 13.75, 23.62], [5.06, 16.35, 23.83], [2.79, 15.81, 24.08], [0.99, 9.46, 24.83], [4.23, 10.7, 24.97], [2.64, 13.47, 25.64], [4.85, 12.78, 25.73], [4.85, 15.14, 26.14], [0.4, 10.03, 26.22], [2.51, 15.65, 26.22], [0.36, 16.47, 25.65], [6.67, 11.6, 26.16], [0.55, 14.44, 27.29], [2.6, 0.01, 26.61], [3.73, 9.62, 27.06], [6.26, 15.64, 26.79], [1.56, 10.17, 27.39], [1.71, 12.48, 27.4], [3.86, 11.82, 27.4], [6.1, 16.76, 27.94], [6.44, 8.58, 40.59], [1.92, 8.58, 40.37], [5.34, 10.37, 39.91], [3.1, 10.37, 39.73], [0.81, 10.37, 39.2], [4.5, 8.58, 38.84], [2.2, 8.58, 38.12], [6.67, 8.58, 38.07], [3.34, 10.37, 37.49], [5.56, 10.37, 37.42], [1.17, 10.37, 36.73], [4.12, 8.58, 36.37], [6.44, 8.58, 35.76], [1.95, 8.58, 35.56], [5.31, 10.37, 35.13], [3.09, 10.37, 34.94], [0.75, 10.39, 34.28], [4.56, 8.59, 33.94], [2.22, 8.58, 33.26], [6.69, 8.58, 33.22], [3.4, 10.36, 32.67], [5.6, 10.35, 32.39], [1.25, 10.42, 31.8], [4.25, 8.52, 31.52], [6.59, 8.56, 30.94], [2.11, 8.53, 30.87], [5.44, 10.26, 30.02], [3.24, 10.32, 30.23], [1.0, 10.09, 29.38], [5.89, 8.54, 28.68], [6.44, 12.15, 40.59], [1.92, 12.16, 40.37], [5.34, 13.94, 39.91], [3.1, 13.94, 39.73], [0.81, 13.94, 39.2], [4.5, 12.15, 38.84], [2.2, 12.15, 38.12], [6.67, 12.15, 38.07], [3.34, 13.94, 37.49], [5.56, 13.94, 37.42], [1.17, 13.94, 36.73], [4.12, 12.15, 36.37], [6.44, 12.15, 35.76], [1.95, 12.16, 35.56], [5.31, 13.94, 35.13], [3.09, 13.95, 34.94], [0.76, 13.89, 34.29], [4.58, 12.13, 33.93], [2.24, 12.14, 33.3], [0.03, 12.14, 32.97], [3.32, 13.93, 32.67], [5.57, 13.94, 32.55], [1.2, 13.85, 31.76], [4.13, 12.21, 31.48], [6.48, 12.11, 30.61], [1.99, 12.16, 30.36], [5.29, 13.92, 30.24], [3.09, 14.02, 29.98], [0.61, 14.37, 29.34], [4.38, 12.09, 29.13], [6.44, 15.73, 40.59], [1.92, 15.73, 40.37], [5.34, 17.52, 39.91], [3.1, 17.52, 39.73], [0.81, 17.52, 39.2], [4.5, 15.73, 38.84], [2.2, 15.73, 38.12], [6.67, 15.73, 38.07], [3.34, 17.52, 37.49], [5.56, 17.52, 37.42], [1.17, 17.52, 36.73], [4.12, 15.73, 36.37], [6.44, 15.73, 35.76], [1.95, 15.73, 35.56], [5.31, 17.52, 35.13], [3.09, 17.52, 34.94], [0.77, 17.57, 34.3], [4.47, 15.72, 33.97], [2.16, 15.73, 33.22], [6.64, 15.73, 33.36], [3.31, 17.52, 32.64], [5.56, 17.53, 32.64], [1.2, 17.63, 31.77], [4.1, 15.7, 31.5], [6.45, 15.72, 31.17], [1.91, 15.72, 30.64], [5.24, 17.57, 30.48], [3.09, 17.41, 30.03], [0.59, 17.21, 29.48], [4.95, 15.84, 29.21], [6.44, 1.43, 40.59], [1.92, 1.43, 40.37], [5.34, 3.22, 39.91], [3.1, 3.22, 39.73], [0.81, 3.22, 39.2], [4.5, 1.43, 38.84], [2.2, 1.43, 38.12], [6.67, 1.43, 38.07], [3.34, 3.22, 37.49], [5.56, 3.22, 37.42], [1.17, 3.22, 36.73], [4.12, 1.43, 36.37], [6.44, 1.43, 35.76], [1.95, 1.43, 35.56], [5.31, 3.22, 35.13], [3.09, 3.22, 34.94], [0.74, 3.22, 34.27], [4.56, 1.47, 33.93], [2.22, 1.45, 33.31], [0.03, 1.48, 33.0], [3.34, 3.23, 32.63], [5.56, 3.24, 32.37], [1.23, 3.23, 31.72], [4.02, 1.42, 31.46], [6.43, 1.5, 30.71], [1.86, 1.33, 30.0], [5.26, 3.34, 30.1], [3.07, 3.2, 30.1], [0.74, 3.23, 29.28], [4.42, 1.39, 29.16], [6.44, 5.0, 40.59], [1.92, 5.01, 40.37], [5.34, 6.79, 39.91], [3.1, 6.79, 39.73], [0.81, 6.79, 39.2], [4.5, 5.0, 38.84], [2.2, 5.0, 38.12], [6.67, 5.0, 38.07], [3.34, 6.79, 37.49], [5.56, 6.79, 37.42], [1.17, 6.79, 36.73], [4.12, 5.0, 36.37], [6.44, 5.0, 35.76], [1.95, 5.01, 35.56], [5.31, 6.79, 35.13], [3.09, 6.8, 34.94], [0.75, 6.75, 34.29], [4.59, 4.99, 33.91], [2.23, 4.99, 33.32], [0.04, 4.97, 33.0], [3.41, 6.79, 32.74], [5.62, 6.78, 32.45], [1.27, 6.68, 31.85], [4.05, 5.06, 31.46], [6.48, 5.09, 30.7], [1.99, 5.12, 30.2], [5.36, 6.86, 30.09], [3.53, 7.83, 29.3], [1.1, 7.11, 29.42], [4.06, 5.3, 29.12]], "relaxed_positions_A": [[3.13, 0.92, 7.41], [0.35, 5.81, 7.97], [4.96, 5.24, 8.35], [4.93, 7.51, 8.37], [2.76, 1.95, 8.57], [0.36, 7.99, 8.54], [2.53, 8.72, 8.79], [3.58, 3.39, 8.45], [3.18, 6.13, 9.38], [3.43, 1.19, 9.9], [5.62, 1.94, 9.43], [3.66, 7.71, 9.36], [1.22, 2.35, 9.04], [1.45, 4.76, 9.52], [5.94, 4.15, 9.9], [0.81, 6.86, 10.52], [4.19, 8.21, 10.81], [6.09, 1.83, 11.47], [1.71, 1.26, 11.61], [1.45, 3.86, 11.79], [0.59, 7.22, 12.07], [5.89, 4.04, 12.14], [3.84, 4.97, 12.24], [6.63, 8.68, 12.35], [3.36, 2.42, 12.69], [6.27, 6.15, 12.73], [4.2, 7.12, 12.81], [2.74, 3.92, 12.83], [1.94, 7.29, 13.02], [5.06, 0.92, 13.22], [0.65, 0.38, 13.42], [5.72, 2.97, 14.09], [2.37, 4.36, 14.34], [4.0, 6.96, 15.0], [1.71, 6.41, 15.21], [5.29, 0.04, 15.4], [6.09, 3.41, 15.6], [0.85, 0.22, 15.61], [2.91, 1.18, 15.7], [0.01, 4.91, 15.73], [6.7, 7.56, 16.23], [0.44, 2.36, 16.26], [2.5, 3.32, 16.35], [3.96, 0.13, 16.37], [4.77, 3.5, 16.56], [4.99, 6.06, 16.75], [2.7, 5.52, 16.96], [4.33, 8.11, 17.63], [4.33, 0.57, 17.88], [2.7, 3.16, 18.54], [4.99, 2.62, 18.75], [4.77, 5.18, 18.94], [3.96, 8.55, 19.14], [2.5, 5.36, 19.15], [0.44, 6.33, 19.24], [6.7, 1.12, 19.27], [0.01, 3.77, 19.77], [2.91, 7.5, 19.8], [0.85, 8.47, 19.89], [6.09, 5.27, 19.91], [5.29, 8.64, 20.1], [1.71, 2.27, 20.29], [4.0, 1.73, 20.5], [2.37, 4.32, 21.17], [5.72, 5.71, 21.41], [0.65, 8.31, 22.08], [5.06, 7.76, 22.29], [1.94, 1.39, 22.48], [2.75, 4.73, 22.67], [4.23, 1.54, 22.68], [6.28, 2.57, 22.66], [3.36, 6.24, 22.83], [3.24, 8.96, 23.12], [3.83, 3.69, 23.29], [5.85, 4.67, 23.38], [0.56, 1.49, 23.37], [1.41, 4.78, 23.62], [1.68, 7.42, 23.84], [6.07, 6.9, 24.03], [4.42, 0.5, 24.74], [0.76, 1.87, 24.92], [5.96, 4.58, 25.59], [1.5, 3.9, 25.8], [1.34, 6.26, 25.93], [3.73, 1.03, 26.11], [5.72, 6.72, 26.15], [3.6, 7.6, 25.74], [3.26, 2.59, 26.0], [3.57, 5.35, 27.07], [5.94, 8.97, 26.74], [0.46, 0.76, 26.93], [2.69, 6.68, 26.73], [4.91, 1.21, 27.25], [4.96, 3.49, 27.22], [0.46, 2.92, 27.43], [2.23, 7.66, 27.91], [6.48, 9.86, 7.41], [3.7, 14.74, 7.97], [1.61, 14.17, 8.35], [1.58, 16.45, 8.37], [6.11, 10.89, 8.57], [3.71, 16.93, 8.54], [5.88, 17.66, 8.79], [0.23, 12.32, 8.45], [6.53, 15.07, 9.38], [0.08, 10.12, 9.9], [2.27, 10.87, 9.43], [0.31, 16.64, 9.36], [4.58, 11.28, 9.04], [4.8, 13.7, 9.52], [2.59, 13.08, 9.9], [4.16, 15.8, 10.52], [0.84, 17.15, 10.81], [2.74, 10.77, 11.47], [5.07, 10.2, 11.61], [4.8, 12.8, 11.79], [3.94, 16.16, 12.07], [2.54, 12.97, 12.14], [0.49, 13.9, 12.24], [3.28, 17.62, 12.35], [0.01, 11.36, 12.69], [2.91, 15.09, 12.73], [0.85, 16.05, 12.81], [6.09, 12.86, 12.83], [5.29, 16.23, 13.02], [1.71, 9.86, 13.22], [4.0, 9.31, 13.42], [2.37, 11.91, 14.09], [5.72, 13.3, 14.34], [0.65, 15.89, 15.0], [5.06, 15.35, 15.21], [1.94, 8.98, 15.4], [2.74, 12.34, 15.6], [4.2, 9.15, 15.61], [6.27, 10.12, 15.7], [3.36, 13.85, 15.73], [3.34, 16.5, 16.23], [3.79, 11.29, 16.26], [5.86, 12.26, 16.35], [0.61, 9.07, 16.37], [1.41, 12.44, 16.56], [1.64, 15.0, 16.75], [6.06, 14.46, 16.96], [0.98, 17.05, 17.63], [0.98, 9.51, 17.88], [6.06, 12.1, 18.54], [1.64, 11.56, 18.75], [1.41, 14.12, 18.94], [0.61, 17.49, 19.14], [5.86, 14.3, 19.15], [3.79, 15.26, 19.24], [3.34, 10.05, 19.27], [3.36, 12.71, 19.77], [6.27, 16.44, 19.8], [4.2, 17.4, 19.89], [2.74, 14.21, 19.91], [1.94, 17.58, 20.1], [5.06, 11.21, 20.29], [0.65, 10.66, 20.5], [5.72, 13.26, 21.17], [2.37, 14.65, 21.41], [4.0, 17.24, 22.08], [1.71, 16.7, 22.29], [5.29, 10.33, 22.48], [6.09, 13.66, 22.68], [0.88, 10.48, 22.69], [2.93, 11.52, 22.75], [0.05, 15.15, 22.82], [6.61, 0.02, 23.09], [0.45, 12.61, 23.31], [2.47, 13.63, 23.42], [3.93, 10.41, 23.4], [4.76, 13.75, 23.63], [5.07, 16.35, 23.84], [2.78, 15.81, 24.06], [0.99, 9.46, 24.82], [4.19, 10.74, 24.96], [2.63, 13.48, 25.64], [4.83, 12.8, 25.78], [4.83, 15.2, 26.09], [0.38, 10.03, 26.21], [2.48, 15.67, 26.19], [0.33, 16.49, 25.61], [6.64, 11.6, 26.13], [0.53, 14.45, 27.24], [2.57, 0.01, 26.56], [3.7, 9.63, 27.04], [6.24, 15.66, 26.76], [1.53, 10.18, 27.39], [1.68, 12.48, 27.41], [3.83, 11.8, 27.4], [6.11, 16.78, 27.92], [6.44, 8.57, 40.63], [1.92, 8.57, 40.41], [5.34, 10.36, 39.95], [3.09, 10.36, 39.78], [0.81, 10.36, 39.24], [4.5, 8.57, 38.88], [2.2, 8.57, 38.16], [6.67, 8.57, 38.12], [3.34, 10.36, 37.53], [5.56, 10.36, 37.46], [1.17, 10.36, 36.77], [4.12, 8.57, 36.41], [6.44, 8.57, 35.8], [1.95, 8.57, 35.6], [5.31, 10.36, 35.17], [3.09, 10.36, 34.98], [0.74, 10.38, 34.31], [4.57, 8.58, 33.95], [2.22, 8.57, 33.28], [6.7, 8.56, 33.21], [3.4, 10.36, 32.68], [5.61, 10.35, 32.4], [1.26, 10.4, 31.82], [4.25, 8.51, 31.52], [6.58, 8.55, 30.94], [2.1, 8.5, 30.85], [5.43, 10.25, 30.02], [3.23, 10.31, 30.25], [0.98, 10.1, 29.39], [5.89, 8.55, 28.66], [6.44, 12.15, 40.63], [1.92, 12.15, 40.41], [5.34, 13.93, 39.95], [3.09, 13.93, 39.78], [0.81, 13.93, 39.24], [4.5, 12.15, 38.88], [2.2, 12.15, 38.16], [6.67, 12.15, 38.12], [3.34, 13.93, 37.53], [5.56, 13.93, 37.46], [1.17, 13.93, 36.77], [4.12, 12.15, 36.41], [6.44, 12.14, 35.8], [1.95, 12.15, 35.6], [5.31, 13.93, 35.17], [3.09, 13.94, 34.98], [0.75, 13.88, 34.32], [4.6, 12.12, 33.93], [2.24, 12.13, 33.35], [0.04, 12.13, 32.98], [3.33, 13.92, 32.69], [5.58, 13.94, 32.55], [1.22, 13.85, 31.77], [4.13, 12.19, 31.49], [6.48, 12.1, 30.65], [1.97, 12.14, 30.37], [5.29, 13.92, 30.24], [3.09, 13.97, 30.0], [0.59, 14.38, 29.35], [4.36, 12.1, 29.14], [6.44, 15.72, 40.63], [1.92, 15.72, 40.41], [5.34, 17.51, 39.95], [3.09, 17.51, 39.78], [0.81, 17.51, 39.24], [4.5, 15.72, 38.88], [2.2, 15.72, 38.16], [6.67, 15.72, 38.12], [3.34, 17.51, 37.53], [5.56, 17.51, 37.46], [1.17, 17.51, 36.77], [4.12, 15.72, 36.41], [6.44, 15.72, 35.8], [1.95, 15.72, 35.6], [5.31, 17.51, 35.17], [3.09, 17.51, 34.98], [0.76, 17.56, 34.33], [4.47, 15.71, 33.97], [2.16, 15.72, 33.24], [6.65, 15.72, 33.38], [3.31, 17.52, 32.64], [5.55, 17.52, 32.67], [1.19, 17.63, 31.8], [4.1, 15.69, 31.51], [6.46, 15.71, 31.2], [1.94, 15.72, 30.59], [5.26, 17.55, 30.51], [3.1, 17.46, 30.07], [0.56, 17.18, 29.49], [4.97, 15.85, 29.22], [6.44, 1.42, 40.63], [1.92, 1.42, 40.41], [5.34, 3.21, 39.95], [3.09, 3.21, 39.78], [0.81, 3.21, 39.24], [4.5, 1.42, 38.88], [2.2, 1.42, 38.16], [6.67, 1.42, 38.12], [3.34, 3.21, 37.53], [5.56, 3.21, 37.46], [1.17, 3.21, 36.77], [4.12, 1.42, 36.41], [6.44, 1.42, 35.8], [1.95, 1.42, 35.6], [5.31, 3.21, 35.17], [3.09, 3.21, 34.98], [0.72, 3.22, 34.31], [4.57, 1.46, 33.94], [2.23, 1.45, 33.37], [0.04, 1.48, 33.02], [3.33, 3.23, 32.64], [5.55, 3.22, 32.4], [1.22, 3.22, 31.75], [4.04, 1.42, 31.49], [6.42, 1.5, 30.76], [1.82, 1.33, 29.99], [5.24, 3.34, 30.11], [3.06, 3.18, 30.14], [0.71, 3.23, 29.3], [4.42, 1.38, 29.18], [6.44, 5.0, 40.63], [1.92, 5.0, 40.41], [5.34, 6.78, 39.95], [3.09, 6.78, 39.78], [0.81, 6.78, 39.24], [4.5, 5.0, 38.88], [2.2, 5.0, 38.16], [6.67, 5.0, 38.12], [3.34, 6.78, 37.53], [5.56, 6.78, 37.46], [1.17, 6.78, 36.77], [4.12, 5.0, 36.41], [6.44, 5.0, 35.8], [1.95, 5.0, 35.6], [5.31, 6.78, 35.17], [3.09, 6.79, 34.98], [0.74, 6.74, 34.32], [4.6, 4.99, 33.92], [2.23, 4.98, 33.37], [0.05, 4.96, 33.0], [3.4, 6.78, 32.75], [5.6, 6.77, 32.45], [1.27, 6.66, 31.87], [4.03, 5.05, 31.47], [6.45, 5.08, 30.73], [1.95, 5.1, 30.19], [5.34, 6.86, 30.08], [3.54, 7.86, 29.28], [1.11, 7.07, 29.43], [4.02, 5.3, 29.13]], "largest_force_eV_per_A": 0.073}, "notes_on_the_results": {"warnings": ["The joined cell has rearranged, moving an atom of Co in Co₂Si by 1.4 Å, and another search could end elsewhere.", "Co₂Si relaxed to a volume 6% under that of the measured structure from which it started."]}, "run_times": ["structure search with the learned potential PET-MAD and D3 (342 atoms): 1,273 s on 16 vCPUs (Intel Xeon).", "r²SCAN+rVV10 potentials and edges of a bulk crystal in our DFT code (32 atoms): 22 s on 16 vCPUs (Intel Xeon).", "HSE06 band edges of a bulk crystal in our DFT code (32 atoms): 7 s on 60 vCPUs (AMD EPYC).", "r²SCAN+rVV10 relaxation of a slab in our DFT code, 3 runs (342 atoms): 1,797 to 2,448 s each on 60 vCPUs (Intel Xeon).", "r²SCAN+rVV10 single point of a slab in our DFT code, 3 runs (342 atoms): 637 to 786 s each on 60 vCPUs (Intel Xeon).", "r²SCAN+rVV10 relaxation of a slab in our DFT code, 4 runs (150 to 192 atoms): 236 to 675 s each on 16 vCPUs (AMD EPYC, Intel Xeon).", "r²SCAN+rVV10 single point of a slab in our DFT code, 4 runs (150 to 192 atoms): 104 to 325 s each on 16 vCPUs (AMD EPYC)."]}